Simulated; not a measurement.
{"material": "amorphous Si₈₉La₁₁ oxynitride with 6% N", "family": "silicate glasses and oxynitrides", "design": {"base": "Si", "second": "La", "second_percent": 11, "third": null, "third_percent": 0, "fourth": null, "fourth_percent": 0, "nitrogen": 6}, "nominal_atomic_percent": {"La": 3.81, "N": 3.92, "O": 61.46, "Si": 30.81}, "method": "One cell of this glass, which learned potentials quenched from the melt and DFT then relaxed. One cell's values scatter about the glass's. Springs kept the hot anions from pairing. So fast a quench leaves more disorder than a real glass has, and the composition may really crystallise or unmix. VASP then calculated the cells in r²SCAN+rVV10 at one k-point, without spin. A cell counts as relaxed if no force is over 0.15 eV/Å. A learned potential proposes how the ions follow a strain or a field, and directions in which it slides are pinned. That can leave one cell's modulus a fifth too high. The moduli are Voigt's averages, an upper bound. Neighbours are counted within 1.32 times the cation's usual distance to its three nearest anions, and their means are over the cations. The mean bond length averages each kind of bond's median. The formation energy is from the elements' crystals and molecules, whose runs had their own cutoff and k-meshes, with no correction. The electrons' responses are plain r²SCAN's. The spectrum is of independent electrons on a finer mesh, with the empty bands raised by HSE06's shift. Tauc's line is fitted where α is 30,000 to 200,000 per cm, and no gap is given where it ends well below the cells' lowest transitions. The index is at 633 nm, from ε∞ in a finite field, with that spectrum's dispersion.", "check_against_measurements": {"summary": "Against measurements on dense films and bulk glasses of oxides and oxynitrides, this method's mean error, and its root-mean-square error in a change, were: density 1% low and 5% (45 cases); Young's modulus 18% low and 21% (29 cases); index 1% high and 3% (34 cases); dielectric constant κ 3% low and 37% (76 cases); Tauc gap 13% low and 23% (31 cases, and 1 with no value). Over amorphous materials of all sorts, they were 1% high and 2% for 50 bond lengths, and 1% high and 13% for 53 coordination numbers. No formation energy or thermal conductivity was compared.", "properties": {"density": {"bar": "met", "least_change_taken_as_resolved": "12%"}, "Young's modulus": {"bar": "missed, with an error in a change of 21% (23% among films), against a bar of 11% and 64% for predicting no change", "least_change_taken_as_resolved": "26%"}, "refractive index": {"bar": "missed, with an error in a change of 4.1% among films, against a bar of 3.5% and 19% for predicting no change", "least_change_taken_as_resolved": "7%"}, "dielectric constant κ": {"bar": "missed, with an error in a change of 37% (45% among films), against a bar of 15% and 90% for predicting no change", "least_change_taken_as_resolved": "45%"}, "Tauc gap": {"bar": "missed, with an error in a change of 23%, against a bar of 9% and 39% for predicting no change", "least_change_taken_as_resolved": "26%"}, "mean bond length": {"bar": "missed, with an error in a change of 2.7% among films, against a bar of 2% and 22% for predicting no change", "least_change_taken_as_resolved": "4%"}, "mean coordination number": {"bar": "missed, with an error in a change of 13% (15% among films), against a bar of 10% and 69% for predicting no change", "least_change_taken_as_resolved": "17%"}}}, "atoms_in_the_cell": {"La": 4, "N": 4, "O": 62, "Si": 31}, "density_g_per_cm3": 2.787, "youngs_modulus_gpa": 78.281, "mean_coordination": 4.171, "mean_bond_length_angstrom": 1.738, "formation_energy_ev_per_atom": -2.931, "bulk_modulus_gpa": 46.254, "shear_modulus_gpa": 32.137, "failures": [], "structure_from_the_learned_potential": {"cubic_cell_side_angstrom": 11.377, "positions_angstrom": {"La": [[2.115, 0.368, 7.888], [2.053, 4.257, 8.325], [5.847, 10.758, 7.539], [5.84, 1.969, 2.647]], "N": [[11.377, 2.081, 11.096], [4.348, 5.782, 1.917], [0.971, 10.835, 0.42], [1.631, 7.875, 5.079]], "O": [[6.785, 5.855, 5.107], [10.907, 3.377, 2.075], [9.071, 5.191, 4.029], [1.415, 3.075, 3.878], [9.944, 8.286, 8.71], [2.829, 10.103, 4.088], [3.718, 4.267, 11.081], [1.813, 4.308, 5.996], [0.965, 2.205, 8.617], [1.457, 1.586, 6.081], [6.952, 3.582, 3.729], [0.718, 9.11, 7.423], [3.519, 2.515, 7.833], [1.862, 4.489, 1.657], [9.135, 1.58, 1.244], [5.755, 3.986, 9.405], [10.308, 6.503, 2.139], [7.569, 8.769, 4.443], [5.349, 3.941, 6.714], [5.737, 1.387, 6.651], [8.279, 7.431, 6.546], [7.072, 5.925, 2.465], [6.171, 4.225, 0.623], [4.904, 8.018, 9.396], [7.332, 11.252, 1.283], [5.109, 7.505, 3.867], [5.23, 1.985, 10.946], [5.633, 7.623, 6.846], [0.61, 9.481, 2.948], [3.052, 5.807, 4.359], [10.976, 4.106, 9.251], [6.248, 9.356, 11.193], [7.904, 11.215, 8.265], [3.722, 2.649, 5.212], [9.898, 10.346, 1.603], [4.732, 11.219, 0.724], [3.661, 11.106, 6.352], [4.399, 11.311, 9.343], [0.277, 5.655, 4.338], [9.647, 1.804, 8.979], [2.685, 1.222, 10.765], [6.903, 5.639, 7.786], [1.414, 6.396, 6.953], [3.148, 8.239, 7.514], [0.189, 8.365, 0.712], [10.525, 10.847, 8.393], [4.061, 3.084, 2.014], [9.669, 9.479, 6.262], [4.253, 5.792, 8.168], [1.64, 1.799, 1.718], [2.75, 7.864, 2.697], [11.138, 5.939, 11.097], [6.139, 6.752, 0.073], [5.896, 9.467, 2.45], [4.687, 0.557, 3.836], [9.054, 11.18, 10.621], [7.439, 7.952, 9.41], [9.08, 5.877, 9.463], [5.344, 9.809, 5.064], [9.939, 7.638, 4.447], [9.407, 3.901, 11.32], [9.228, 7.671, 11.291]], "Si": [[4.052, 10.853, 4.8], [1.626, 5.953, 5.222], [5.962, 5.716, 1.318], [8.952, 7.483, 9.698], [10.101, 4.972, 10.314], [1.312, 1.027, 0.33], [10.192, 2.719, 0.787], [7.463, 5.067, 3.836], [2.09, 2.802, 5.286], [5.59, 4.762, 8.036], [4.457, 7.418, 7.963], [1.895, 8.852, 3.698], [6.008, 8.849, 3.941], [10.491, 9.399, 7.67], [10.272, 6.222, 3.726], [6.91, 6.614, 6.502], [8.867, 8.375, 5.362], [3.45, 4.4, 1.378], [1.128, 3.185, 2.338], [3.799, 6.745, 3.236], [11.038, 2.448, 9.485], [8.927, 0.004, 0.838], [6.173, 7.972, 10.414], [9.202, 0.233, 9.062], [0.134, 9.856, 1.406], [5.2, 3.584, 10.849], [6.023, 10.297, 1.085], [10.581, 7.139, 0.695], [4.226, 0.68, 10.753], [1.709, 8.009, 6.728], [4.6, 2.495, 6.58]]}}, "structure_relaxed_by_dft": {"cubic_cell_side_angstrom": 11.381, "positions_angstrom": {"La": [[2.102, 0.364, 7.878], [2.05, 4.275, 8.34], [5.852, 10.777, 7.546], [5.834, 1.983, 2.626]], "N": [[0.005, 2.095, 11.107], [4.352, 5.775, 1.914], [0.959, 10.846, 0.425], [1.637, 7.871, 5.074]], "O": [[6.797, 5.861, 5.103], [10.901, 3.378, 2.087], [9.073, 5.19, 4.021], [1.41, 3.1, 3.887], [9.962, 8.286, 8.713], [2.854, 10.092, 4.068], [3.716, 4.272, 11.072], [1.831, 4.314, 6.007], [0.975, 2.205, 8.632], [1.451, 1.587, 6.083], [6.943, 3.593, 3.696], [0.726, 9.122, 7.417], [3.513, 2.535, 7.831], [1.852, 4.492, 1.648], [9.147, 1.571, 1.254], [5.75, 3.968, 9.394], [10.316, 6.509, 2.146], [7.578, 8.772, 4.442], [5.345, 3.956, 6.701], [5.732, 1.398, 6.665], [8.28, 7.443, 6.555], [7.078, 5.942, 2.453], [6.174, 4.223, 0.617], [4.91, 8.045, 9.386], [7.334, 11.252, 1.284], [5.111, 7.505, 3.869], [5.235, 1.98, 10.948], [5.634, 7.623, 6.838], [0.617, 9.487, 2.95], [3.06, 5.799, 4.36], [10.975, 4.105, 9.263], [6.253, 9.353, 11.208], [7.92, 11.186, 8.275], [3.716, 2.639, 5.21], [9.894, 10.337, 1.611], [4.728, 11.22, 0.726], [3.653, 11.104, 6.345], [4.392, 11.311, 9.35], [0.281, 5.65, 4.345], [9.65, 1.803, 8.988], [2.688, 1.235, 10.791], [6.907, 5.641, 7.792], [1.416, 6.4, 6.957], [3.148, 8.242, 7.514], [0.199, 8.366, 0.719], [10.543, 10.85, 8.411], [4.043, 3.077, 1.994], [9.68, 9.487, 6.267], [4.257, 5.8, 8.185], [1.616, 1.794, 1.742], [2.745, 7.846, 2.691], [11.132, 5.94, 11.11], [6.139, 6.746, 0.052], [5.894, 9.473, 2.456], [4.712, 0.555, 3.839], [9.062, 11.182, 10.632], [7.446, 7.964, 9.411], [9.079, 5.883, 9.471], [5.354, 9.81, 5.073], [9.946, 7.632, 4.46], [9.399, 3.896, 11.328], [9.233, 7.682, 11.298]], "Si": [[4.062, 10.852, 4.793], [1.636, 5.948, 5.228], [5.965, 5.72, 1.308], [8.958, 7.491, 9.702], [10.093, 4.972, 10.324], [1.309, 1.035, 0.343], [10.193, 2.722, 0.794], [7.464, 5.077, 3.825], [2.086, 2.807, 5.29], [5.592, 4.763, 8.034], [4.461, 7.426, 7.96], [1.903, 8.847, 3.69], [6.012, 8.848, 3.946], [10.504, 9.405, 7.677], [10.281, 6.217, 3.732], [6.916, 6.613, 6.503], [8.876, 8.381, 5.367], [3.443, 4.404, 1.369], [1.121, 3.194, 2.348], [3.806, 6.736, 3.236], [11.044, 2.449, 9.49], [8.93, 11.379, 0.845], [6.175, 7.978, 10.411], [9.212, 0.23, 9.072], [0.131, 9.859, 1.412], [5.199, 3.584, 10.846], [6.02, 10.298, 1.09], [10.584, 7.146, 0.703], [4.223, 0.684, 10.76], [1.713, 8.014, 6.721], [4.595, 2.509, 6.579]]}}, "run_times": ["melt and quench on the learned potential PET-MAD-S 1.6 (with VASP's single points, to correct its pressure), 6 runs (101 atoms): 3,237 to 3,638 s each on 4 vCPUs (Intel Xeon).", "r²SCAN+rVV10 relaxation in VASP, 6 runs (101 atoms): 338 to 3,074 s each on 16 vCPUs (AMD EPYC, Intel Xeon).", "r²SCAN response to a field in VASP, 4 runs (101 atoms): 964 to 1,842 s each on 16 vCPUs (AMD EPYC, Intel Xeon).", "r²SCAN response to a field in VASP (again, by damped steps, as the Born charges had missed their sum rule) (101 atoms): 2,418 s on 16 vCPUs (AMD EPYC).", "r²SCAN+rVV10 force constants in VASP, 4 runs (101 atoms): 484 to 1,124 s each on 16 vCPUs (AMD EPYC).", "r²SCAN+rVV10 elastic constants in VASP, 6 runs (101 atoms): 794 to 1,490 s each on 16 vCPUs (AMD EPYC, Intel Xeon).", "HSE06 levels in VASP, 4 runs (101 atoms): 218 to 329 s each on 16 vCPUs (AMD EPYC).", "r²SCAN optical spectrum in VASP, 4 runs (101 atoms): 666 to 791 s each on 16 vCPUs (AMD EPYC, Intel Xeon)."]}